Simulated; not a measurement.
{"formula": "CO2", "space_group": "P4_2/mnm", "property": "relaxed structure and formation energy", "method": {"name": "r²SCAN+rVV10", "program": "dft", "known_error": "On crystals of molecules or chains in our tests, it missed measured formation enthalpies by 0.07 eV per atom and volumes by 3% on average."}, "notes": ["The hull is built from a list of measured and predicted phases of these elements, in the same method. Most of those were relaxed by a learned potential and then loosely by DFT, which in a few left the potential's cell as it was.", "The cohesive energy is relative to free atoms, and not to free molecules.", "The formation energy is relative to graphite and O₂ molecules.", "In a crystal of molecules, the gap in r²SCAN+rVV10 was typically 35 to 45% narrower than by G₀W₀ in our tests."], "structure": {"cell": {"a": 4.193, "c": 4.605}, "sites": [["C", "2a", 0, 0, 0], ["O", "4f", 0.1957, 0.1957, 0]], "relaxed_in": "r²SCAN+rVV10", "before_relaxation": {"source": "a calculated one from the Open Quantum Materials Database", "space_group": "Pnnm", "cell": {"a": 3.442, "b": 4.071, "c": 4.984}, "sites": [["C", "2a", 0, 0, 0], ["O", "4g", 0.2099, 0.2267, 0]]}}, "values": {"formation_energy_eV_per_atom": -1.375, "energy_above_hull_meV_per_atom": 9, "cohesive_energy_eV_per_atom": 5.84, "band_gap_eV": 7.19, "gap_is_direct": false, "least_direct_gap_eV": 7.7, "density_g_per_cm3": 1.81, "volume_Å3_per_atom": 13.49, "magnetic_order": "none", "dimensions_of_bonding": 0, "is_polar": false, "nearest_neighbours_Å": {"C–O": 1.16}, "neighbours": {"C": "2 O at 1.16 Å (180° apart)", "O": "1 C at 1.16 Å"}, "lowest_mixture_of_other_formulas": [{"formula": "C3O7", "space_group": "P-1", "share_of_atoms": 0.952, "formation_energy_eV_per_atom": -1.226}, {"formula": "C", "share_of_atoms": 0.048}], "energy_above_that_mixture_meV_per_atom": -207}, "measured": ["Measured on CO2 (solid, Pa-3): density 1.565 g/cm³ (193 K).", "Measured on CO2 (dry ice, Pa-3): density 1560 kg/m³, or 1.56 g/cm³.", "Measured on CO2 (solid, Pa-3): density 1.56 g/cm³ (solid).", "Measured on CO2 (Pa-3): volume 14.82 Å³/atom (150 K, diffraction)."], "notes_on_the_results": {"notes": ["DFT reaches this structure both by itself and after a learned potential has taken the relaxation's first steps. No distortion of lower symmetry was looked for, except any that an order of spins or orbitals brings, so the crystal may be unstable against one.", "The crystal's relaxation began in space group Pnnm with 6 atoms in the primitive cell, and ended within 0.03 Å of the higher symmetry of space group P4_2/mnm.", "The strongest bonds, judged by their lengths, form separate CO₂ groups, and the shortest contact between those is C–O at 2.93 Å.", "The crystal lies 9 meV per atom above another structure of this formula, a measured one (COD 9007643) in space group Pa-3. That structure has a formation energy of −1.384 eV per atom and 13.4 Å³ per atom, and is listed with 12 atoms in its primitive cell. It is made of separate CO₂ molecules with the same bonds as the crystal's. On its own mesh of k-points, that structure's gap is 7.5 eV in r²SCAN+rVV10.", "No moments survive from a start with parallel spins.", "The band gap is indirect, from A to Γ. The least direct gap lies at Γ."]}, "run_times": {"relaxation_and_ground_state": ["The learned potential PET-MAD, first guess at the structure, which DFT may not use (6 atoms): 11 s on 4 vCPUs (Intel Xeon).", "r²SCAN+rVV10 single point, 2 runs (6 atoms, spin-polarised): 15 s (96 k-points) and 15 s (120 k-points) on 4 vCPUs (AMD EPYC).", "r²SCAN+rVV10 relaxation, 4 runs (6 atoms): from 8 s (120 k-points, 2 steps) to 59 s (80 k-points, 15 steps) on 4 vCPUs, summing to 2.5 min.", "r²SCAN+rVV10 relaxation (6 atoms, 490 k-points, 2 steps): 5 s on 16 vCPUs (Intel Xeon).", "r²SCAN+rVV10 single point with band energies, 2 runs (6 atoms, 120 k-points): 4 s (bands at 16 k-points) and 9 s (bands at 142 k-points) on 4 vCPUs.", "Together these used 15 vCPU-minutes."]}}